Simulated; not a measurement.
{"formula": "MgTiO3", "space_group": "R-3", "property": "how the gap and the moments change with volume and pressure", "method": {"name": "a calculation under pressure, starting from the crystal as relaxed in r²SCAN", "program": "VASP 6.6.1", "run_in": "r²SCAN", "as_run": ["VASP calculated the response to pressure, in r²SCAN."], "in_general": "The crystal is held at 2% less and more volume, or 1% if its gap is narrow, with its shape and atoms relaxed, in the ground state's own method and magnetic order. The gap is that method's own, and not a hybrid's. No slope counts where the two sides differ widely, as when another band edge or spin state takes over. Our DFT code or VASP gives each cell's forces, stress, moments and levels. Our DFT code relaxes the atoms, and our own scripts do so for VASP, whose stress they correct for its cutoff. They also choose the cells and take differences."}, "values": {"gap's_slope_with_the_logarithm_of_the_volume_in_eV": -1.84, "gap's_slope_with_pressure_in_meV_per_GPa": 10.3, "least_direct_gap's_slope_with_the_logarithm_of_the_volume_in_eV": -1.95, "growth_of_the_moments_for_1%_more_volume_in_%": null, "bulk_modulus_under_hydrostatic_pressure_in_GPa": 179}, "structure": {"cell": {"a": 5.049, "c": 13.859}, "sites": [["Mg", "6c", 0, 0, 0.1456], ["Ti", "6c", 0, 0, 0.3562], ["O", "18f", 0.0178, 0.3715, 0.9199]], "relaxed_in": "r²SCAN", "starting_structure": "a measured one from the Crystallography Open Database"}, "notes_on_the_results": {"notes": ["VASP calculated the response to pressure, in r²SCAN.", "Under pressure: with 2% less and more volume (steps of 0.02 in ln V), and the shape and atoms relaxed, the pressure changes by +3.73 and −3.43 GPa, which is a bulk modulus of 179 GPa. Each 1% of volume changes a by 0.28% and c by 0.44%.", "The r²SCAN gap changes by +36 meV when squeezed and by −37 meV when stretched, so dE/d ln V is −1.84 eV and dE/dP is 10.3 meV per GPa.", "The least direct gap changes by +39 meV when squeezed and by −39 meV when stretched, so its dE/d ln V is −1.95 eV and its dE/dP is 10.9 meV per GPa."]}, "run_times": {"this_calculation": ["The learned potential PET-OMat, finite-difference Hessian to precondition DFT's relaxation, 5 runs (10 atoms): 8 to 9 s each on 4 vCPUs (AMD EPYC), summing to 44 s.", "VASP, r²SCAN relaxation in a fixed cell, 5 runs (10 atoms, 432 k-points): from 2.3 min (2 steps) to 4.7 min (3 steps) on 16 vCPUs (AMD EPYC), summing to 17 min.", "VASP, r²SCAN single point with band energies, 3 runs (10 atoms, 98 k-points, bands at 45 k-points): 4.6 to 4.8 min each on 4 vCPUs (AMD EPYC), summing to 14 min.", "Together these used 5.6 vCPU-hours."]}}